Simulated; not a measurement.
{"material": "amorphous LaSmO₃ on GaN", "family": "amorphous insulators on GaN and silicon carbide", "design": {"channel": "GaN", "host": "Sm", "guest": "La", "share": 0.5, "nitrogen": 0}, "what": "one periodic stack of amorphous LaSmO₃ and GaN(0001), with two interfaces", "formula": "Ga120La19Sm19H18N120O66", "method": "Quenched from the melt with the learned potential PET-MAD, and partly relaxed in r²SCAN (our DFT code) with the channel's inner planes held. The barriers use this stack's line-up, HSE06 edges for the channel, and dielectric-dependent PBE0 edges for the vibrating glass. The channel is two mirrored halves, whose backs are capped with hydrogen and face each other across a gap.", "check_against_measurements": {"summary": "Barriers for holes were compared with 18 photoemission values from three groups, mostly of simple oxides on GaN. A change of insulator within one group's values was 0.63 eV off, against 1.03 eV for predicting no change, but among the metal oxides alone it was hardly better than predicting no change. Barriers for electrons failed the same check (1.6 eV off, no better than no change), and oxynitrides, the interface's own dipole and the other properties are unchecked.", "properties": {"barrier for holes": {"bar": "missed, with an error in a change of 0.63 eV, where 0.5 was allowed and predicting no change gives 1.03", "least_change_taken_as_resolved": "0.65 eV"}}, "failed": {"barrier for electrons": "an error in a change of 1.63 eV, against a bar of 0.50 and 1.60 for predicting no change"}}, "known_limit": "Against 12 measured cases on GaN and SiC, ten of this method's conduction edges were within about 0.8 eV, as often high as low. MgO's was about 3 eV too low, and that of an oxide of Al and Ti 1.5 eV too high. So a change in the barrier for electrons between insulators was no better than predicting none. Where our DFT code holds a lanthanide's 4f shell in the core, it uses pslibrary's PAW files with an added f projector. That projector was set by agreement with VASP, so a repeat in VASP isn't wholly independent.", "caveats": ["The learned potential treated Sm as Y. DFT has Sm with its 4f shell in the core, so the edges leave out any 4f levels.", "By our own rule, a cell is partly crystallised if its cations' strongest Bragg peak is over half a perfect crystal's. Glassy ones have 0.15 to 0.4 of it, and some lie between.", "The hybrid's gaps of these glasses can miss those of real films by about 2 eV either way. Silica's is 9.9 eV against a measured 8.9 (Afanas'ev and Stesmans, 2000), and MgO's barriers on GaN are 2.3 eV for holes and 0.1 for electrons, against a measured 1.2 and 2.8 (Supardan and colleagues, 2019)."], "against_photoemission": "This very pair wasn't compared. In the check's La₂O₃ on GaN, the barrier for holes is 0.97 eV below one group's measured value. This design may miss by another amount.", "quench_ps": 13.8, "partly_crystallised": false, "strongest_bragg_peak_of_the_cations": 0.296, "barriers_ev": {"electrons": 1.827, "holes": 0.311}, "r2scan_gap_at_one_k_point_ev": 2.022, "largest_force_left_ev_angstrom": 0.213, "structure_from_learned_potential": {"lattice_angstrom": [[9.567, 5.524, 0.0], [-9.567, 5.524, 0.0], [0.0, 0.0, 47.123]], "sites_fractional": [["Ga", 0.9981, 0.502, 0.5986], ["Ga", 0.1673, 0.8336, 0.5981], ["Ga", 0.0086, 0.0051, 0.5959], ["Ga", 0.1706, 0.3428, 0.5984], ["Ga", 0.3375, 0.6745, 0.5975], ["Ga", 0.3319, 0.1679, 0.584], ["Ga", 0.4972, 0.5003, 0.5969], ["Ga", 0.6679, 0.8368, 0.5883], ["Ga", 0.5032, 0.0117, 0.5959], ["Ga", 0.6711, 0.3414, 0.596], ["Ga", 0.8391, 0.6775, 0.5961], ["Ga", 0.8376, 0.1695, 0.5942], ["N", 0.168, 0.6682, 0.5834], ["N", 0.332, 0.9994, 0.5809], ["N", 0.1683, 0.1766, 0.5808], ["N", 0.3356, 0.5063, 0.5827], ["N", 0.5031, 0.8434, 0.5819], ["N", 0.5017, 0.3371, 0.5812], ["N", 0.6644, 0.6665, 0.5822], ["N", 0.8389, 0.001, 0.5813], ["N", 0.6716, 0.1742, 0.5817], ["N", 0.8349, 0.5083, 0.5823], ["N", 0.0064, 0.8394, 0.5816], ["N", 0.0038, 0.3379, 0.5825], ["Ga", 0.1661, 0.6661, 0.5416], ["Ga", 0.3324, 0.9961, 0.5392], ["Ga", 0.1635, 0.1683, 0.5392], ["Ga", 0.333, 0.5005, 0.5412], ["Ga", 0.4982, 0.8338, 0.5399], ["Ga", 0.5036, 0.3369, 0.5392], ["Ga", 0.6667, 0.6649, 0.5399], ["Ga", 0.8355, 0.0016, 0.5394], ["Ga", 0.6674, 0.1679, 0.5404], ["Ga", 0.8348, 0.5013, 0.541], ["Ga", 0.0014, 0.8339, 0.5407], ["Ga", 0.0015, 0.3354, 0.5411], ["N", 0.0, 0.5, 0.5267], ["N", 0.1667, 0.8333, 0.5267], ["N", 0.0, 0.0, 0.5267], ["N", 0.1667, 0.3333, 0.5267], ["N", 0.3333, 0.6667, 0.5267], ["N", 0.3333, 0.1667, 0.5267], ["N", 0.5, 0.5, 0.5267], ["N", 0.6667, 0.8333, 0.5267], ["N", 0.5, 0.0, 0.5267], ["N", 0.6667, 0.3333, 0.5267], ["N", 0.8333, 0.6667, 0.5267], ["N", 0.8333, 0.1667, 0.5267], ["Ga", 0.0, 0.5, 0.4852], ["Ga", 0.1667, 0.8333, 0.4852], ["Ga", 0.0, 0.0, 0.4852], ["Ga", 0.1667, 0.3333, 0.4852], ["Ga", 0.3333, 0.6667, 0.4852], ["Ga", 0.3333, 0.1667, 0.4852], ["Ga", 0.5, 0.5, 0.4852], ["Ga", 0.6667, 0.8333, 0.4852], ["Ga", 0.5, 0.0, 0.4852], ["Ga", 0.6667, 0.3333, 0.4852], ["Ga", 0.8333, 0.6667, 0.4852], ["Ga", 0.8333, 0.1667, 0.4852], ["N", 0.1667, 0.6667, 0.4716], ["N", 0.3333, 1.0, 0.4716], ["N", 0.1667, 0.1667, 0.4716], ["N", 0.3333, 0.5, 0.4716], ["N", 0.5, 0.8333, 0.4716], ["N", 0.5, 0.3333, 0.4716], ["N", 0.6667, 0.6667, 0.4716], ["N", 0.8333, 1.0, 0.4716], ["N", 0.6667, 0.1667, 0.4716], ["N", 0.8333, 0.5, 0.4716], ["N", 0.0, 0.8333, 0.4716], ["N", 1.0, 0.3333, 0.4716], ["Ga", 0.1667, 0.6667, 0.4301], ["Ga", 0.3333, 1.0, 0.4301], ["Ga", 0.1667, 0.1667, 0.4301], ["Ga", 0.3333, 0.5, 0.4301], ["Ga", 0.5, 0.8333, 0.4301], ["Ga", 0.5, 0.3333, 0.4301], ["Ga", 0.6667, 0.6667, 0.4301], ["Ga", 0.8333, 1.0, 0.4301], ["Ga", 0.6667, 0.1667, 0.4301], ["Ga", 0.8333, 0.5, 0.4301], ["Ga", 0.0, 0.8333, 0.4301], ["Ga", 1.0, 0.3333, 0.4301], ["N", 0.0, 0.5, 0.4165], ["N", 0.1667, 0.8333, 0.4165], ["N", 0.0, 0.0, 0.4165], ["N", 0.1667, 0.3333, 0.4165], ["N", 0.3333, 0.6667, 0.4165], ["N", 0.3333, 0.1667, 0.4165], ["N", 0.5, 0.5, 0.4165], ["N", 0.6667, 0.8333, 0.4165], ["N", 0.5, 0.0, 0.4165], ["N", 0.6667, 0.3333, 0.4165], ["N", 0.8333, 0.6667, 0.4165], ["N", 0.8333, 0.1667, 0.4165], ["Ga", 0.0, 0.5, 0.375], ["Ga", 0.1667, 0.8333, 0.375], ["Ga", 0.0, 0.0, 0.375], ["Ga", 0.1667, 0.3333, 0.375], ["Ga", 0.3333, 0.6667, 0.375], ["Ga", 0.3333, 0.1667, 0.375], ["Ga", 0.5, 0.5, 0.375], ["Ga", 0.6667, 0.8333, 0.375], ["Ga", 0.5, 0.0, 0.375], ["Ga", 0.6667, 0.3333, 0.375], ["Ga", 0.8333, 0.6667, 0.375], ["Ga", 0.8333, 0.1667, 0.375], ["N", 0.1667, 0.6667, 0.3614], ["N", 0.3333, 1.0, 0.3614], ["N", 0.1667, 0.1667, 0.3614], ["N", 0.3333, 0.5, 0.3614], ["N", 0.5, 0.8333, 0.3614], ["N", 0.5, 0.3333, 0.3614], ["N", 0.6667, 0.6667, 0.3614], ["N", 0.8333, 1.0, 0.3614], ["N", 0.6667, 0.1667, 0.3614], ["N", 0.8333, 0.5, 0.3614], ["N", 0.0, 0.8333, 0.3614], ["N", 1.0, 0.3333, 0.3614], ["H", 0.3333, 1.0, 0.3397], ["H", 0.1667, 0.1667, 0.3397], ["H", 0.3333, 0.5, 0.3397], ["H", 0.5, 0.8333, 0.3397], ["H", 0.6667, 0.6667, 0.3397], ["H", 0.6667, 0.1667, 0.3397], ["H", 0.8333, 0.5, 0.3397], ["H", 0.0, 0.8333, 0.3397], ["H", 1.0, 0.3333, 0.3397], ["Ga", 0.9964, 0.4912, 0.9993], ["Ga", 0.1596, 0.8283, 0.9992], ["Ga", 0.0004, 0.9982, 0.9961], ["Ga", 0.1664, 0.3339, 0.9979], ["Ga", 0.3344, 0.6694, 0.9974], ["Ga", 0.3298, 0.1639, 0.0096], ["Ga", 0.5035, 0.4972, 0.9998], ["Ga", 0.6644, 0.829, 0.9989], ["Ga", 0.4947, 0.0074, 0.0011], ["Ga", 0.6676, 0.331, 0.0099], ["Ga", 0.8337, 0.6693, 0.9984], ["Ga", 0.8253, 0.1564, 0.9988], ["N", 0.164, 0.662, 0.0123], ["N", 0.3248, 0.9946, 0.0155], ["N", 0.1637, 0.1668, 0.0131], ["N", 0.3355, 0.5014, 0.0121], ["N", 0.4989, 0.838, 0.0122], ["N", 0.499, 0.3298, 0.0158], ["N", 0.6656, 0.6639, 0.0136], ["N", 0.8333, 0.9947, 0.0126], ["N", 0.6656, 0.164, 0.0156], ["N", 0.8333, 0.5009, 0.0136], ["N", 0.9979, 0.8336, 0.0132], ["N", 0.9958, 0.3246, 0.013], ["Ga", 0.1671, 0.6662, 0.0543], ["Ga", 0.332, 0.9967, 0.0567], ["Ga", 0.1623, 0.1663, 0.0555], ["Ga", 0.3332, 0.5007, 0.0541], ["Ga", 0.5, 0.8328, 0.0543], ["Ga", 0.4999, 0.3351, 0.0578], ["Ga", 0.6673, 0.6672, 0.0548], ["Ga", 0.8335, 0.9987, 0.0541], ["Ga", 0.6673, 0.1639, 0.0568], ["Ga", 0.8368, 0.5038, 0.0559], ["Ga", 0.9999, 0.8342, 0.0544], ["Ga", 0.9993, 0.3319, 0.0544], ["N", 0.0, 0.5, 0.0687], ["N", 0.1667, 0.8333, 0.0687], ["N", 0.0, 0.0, 0.0687], ["N", 0.1667, 0.3333, 0.0687], ["N", 0.3333, 0.6667, 0.0687], ["N", 0.3333, 0.1667, 0.0687], ["N", 0.5, 0.5, 0.0687], ["N", 0.6667, 0.8333, 0.0687], ["N", 0.5, 0.0, 0.0687], ["N", 0.6667, 0.3333, 0.0687], ["N", 0.8333, 0.6667, 0.0687], ["N", 0.8333, 0.1667, 0.0687], ["Ga", 0.0, 0.5, 0.1102], ["Ga", 0.1667, 0.8333, 0.1102], ["Ga", 0.0, 0.0, 0.1102], ["Ga", 0.1667, 0.3333, 0.1102], ["Ga", 0.3333, 0.6667, 0.1102], ["Ga", 0.3333, 0.1667, 0.1102], ["Ga", 0.5, 0.5, 0.1102], ["Ga", 0.6667, 0.8333, 0.1102], ["Ga", 0.5, 0.0, 0.1102], ["Ga", 0.6667, 0.3333, 0.1102], ["Ga", 0.8333, 0.6667, 0.1102], ["Ga", 0.8333, 0.1667, 0.1102], ["N", 0.1667, 0.6667, 0.1238], ["N", 0.3333, 1.0, 0.1238], ["N", 0.1667, 0.1667, 0.1238], ["N", 0.3333, 0.5, 0.1238], ["N", 0.5, 0.8333, 0.1238], ["N", 0.5, 0.3333, 0.1238], ["N", 0.6667, 0.6667, 0.1238], ["N", 0.8333, 1.0, 0.1238], ["N", 0.6667, 0.1667, 0.1238], ["N", 0.8333, 0.5, 0.1238], ["N", 0.0, 0.8333, 0.1238], ["N", 1.0, 0.3333, 0.1238], ["Ga", 0.1667, 0.6667, 0.1653], ["Ga", 0.3333, 1.0, 0.1653], ["Ga", 0.1667, 0.1667, 0.1653], ["Ga", 0.3333, 0.5, 0.1653], ["Ga", 0.5, 0.8333, 0.1653], ["Ga", 0.5, 0.3333, 0.1653], ["Ga", 0.6667, 0.6667, 0.1653], ["Ga", 0.8333, 1.0, 0.1653], ["Ga", 0.6667, 0.1667, 0.1653], ["Ga", 0.8333, 0.5, 0.1653], ["Ga", 0.0, 0.8333, 0.1653], ["Ga", 1.0, 0.3333, 0.1653], ["N", 0.0, 0.5, 0.1789], ["N", 0.1667, 0.8333, 0.1789], ["N", 0.0, 0.0, 0.1789], ["N", 0.1667, 0.3333, 0.1789], ["N", 0.3333, 0.6667, 0.1789], ["N", 0.3333, 0.1667, 0.1789], ["N", 0.5, 0.5, 0.1789], ["N", 0.6667, 0.8333, 0.1789], ["N", 0.5, 0.0, 0.1789], ["N", 0.6667, 0.3333, 0.1789], ["N", 0.8333, 0.6667, 0.1789], ["N", 0.8333, 0.1667, 0.1789], ["Ga", 0.0, 0.5, 0.2205], ["Ga", 0.1667, 0.8333, 0.2205], ["Ga", 0.0, 0.0, 0.2205], ["Ga", 0.1667, 0.3333, 0.2205], ["Ga", 0.3333, 0.6667, 0.2205], ["Ga", 0.3333, 0.1667, 0.2205], ["Ga", 0.5, 0.5, 0.2205], ["Ga", 0.6667, 0.8333, 0.2205], ["Ga", 0.5, 0.0, 0.2205], ["Ga", 0.6667, 0.3333, 0.2205], ["Ga", 0.8333, 0.6667, 0.2205], ["Ga", 0.8333, 0.1667, 0.2205], ["N", 0.1667, 0.6667, 0.234], ["N", 0.3333, 1.0, 0.234], ["N", 0.1667, 0.1667, 0.234], ["N", 0.3333, 0.5, 0.234], ["N", 0.5, 0.8333, 0.234], ["N", 0.5, 0.3333, 0.234], ["N", 0.6667, 0.6667, 0.234], ["N", 0.8333, 1.0, 0.234], ["N", 0.6667, 0.1667, 0.234], ["N", 0.8333, 0.5, 0.234], ["N", 0.0, 0.8333, 0.234], ["N", 1.0, 0.3333, 0.234], ["H", 0.3333, 1.0, 0.2557], ["H", 0.1667, 0.1667, 0.2557], ["H", 0.3333, 0.5, 0.2557], ["H", 0.5, 0.8333, 0.2557], ["H", 0.6667, 0.6667, 0.2557], ["H", 0.6667, 0.1667, 0.2557], ["H", 0.8333, 0.5, 0.2557], ["H", 0.0, 0.8333, 0.2557], ["H", 1.0, 0.3333, 0.2557], ["O", 0.2605, 0.6366, 0.6898], ["O", 0.8799, 0.2411, 0.8587], ["O", 0.0456, 0.5343, 0.73], ["Sm", 0.2916, 0.2891, 0.7962], ["O", 0.4424, 0.4795, 0.8833], ["O", 0.4369, 0.2295, 0.8176], ["O", 0.6506, 0.3424, 0.6346], ["O", 0.0153, 0.0071, 0.9573], ["O", 0.8426, 0.7213, 0.6336], ["O", 0.1763, 0.5368, 0.8376], ["Sm", 0.9085, 0.4595, 0.8667], ["La", 0.3413, 0.9975, 0.8013], ["O", 0.0503, 0.1248, 0.7394], ["O", 0.9905, 0.7724, 0.7585], ["Sm", 0.6692, 0.9797, 0.7789], ["O", 0.2427, 0.7506, 0.7839], ["La", 0.5724, 0.1406, 0.7273], ["La", 0.3798, 0.2095, 0.6529], ["O", 0.1787, 0.8437, 0.6367], ["O", 0.9372, 0.6558, 0.6881], ["O", 0.4949, 0.0472, 0.6334], ["O", 0.5656, 0.6602, 0.6903], ["La", 0.6679, 0.343, 0.7952], ["O", 0.1742, 0.34, 0.9592], ["Sm", 0.7079, 0.894, 0.7063], ["Sm", 0.0345, 0.526, 0.6792], ["O", 0.4182, 0.6456, 0.7563], ["O", 0.2317, 0.0352, 0.8837], ["O", 0.701, 0.4424, 0.8549], ["Sm", 0.5434, 0.9227, 0.9409], ["O", 0.6467, 0.8097, 0.9598], ["O", 0.1664, 0.8393, 0.9607], ["La", 0.3684, 0.8754, 0.6692], ["O", 0.4516, 0.5128, 0.8141], ["O", 0.8739, 0.099, 0.7966], ["Sm", 0.3304, 0.6188, 0.801], ["O", 0.0661, 0.6689, 0.8852], ["O", 0.7816, 0.3447, 0.752], ["La", 0.9586, 0.289, 0.7401], ["O", 0.6683, 0.4787, 0.7107], ["La", 0.8283, 0.8434, 0.9301], ["O", 0.6871, 0.5323, 0.7704], ["Sm", 0.8603, 0.5699, 0.7346], ["O", 0.1507, 0.8556, 0.8329], ["Sm", 0.6527, 0.685, 0.7924], ["Sm", 0.269, 0.7036, 0.7373], ["La", 0.472, 0.2342, 0.8682], ["O", 0.1525, 0.053, 0.7966], ["O", 0.8299, 0.1397, 0.6324], ["Sm", 0.3624, 0.5374, 0.6637], ["O", 0.4792, 0.0526, 0.9642], ["O", 0.6087, 0.9962, 0.684], ["La", 0.0416, 0.9891, 0.8448], ["O", 0.4945, 0.2477, 0.9159], ["O", 0.5593, 0.0995, 0.78], ["Sm", 0.9612, 0.9508, 0.7699], ["O", 0.4878, 0.4748, 0.6357], ["O", 0.3477, 0.878, 0.9147], ["O", 0.5272, 0.2073, 0.6836], ["O", 0.7317, 0.8336, 0.7562], ["La", 0.3735, 0.5021, 0.9346], ["La", 0.6646, 0.6287, 0.8634], ["La", 0.1294, 0.6539, 0.9317], ["O", 0.8299, 0.8873, 0.8698], ["Sm", 0.2631, 0.8597, 0.8716], ["O", 0.8501, 0.3894, 0.9095], ["O", 0.3849, 0.2681, 0.7537], ["O", 0.153, 0.2444, 0.8388], ["La", 0.4975, 0.5009, 0.731], ["O", 0.8608, 0.7872, 0.8125], ["La", 0.7041, 0.4461, 0.9354], ["La", 0.0135, 0.6825, 0.8011], ["O", 0.5633, 0.8152, 0.8124], ["O", 0.9186, 0.2925, 0.688], ["La", 0.6983, 0.0103, 0.8605], ["O", 0.1816, 0.3476, 0.6378], ["Sm", 0.9948, 0.1686, 0.6603], ["O", 0.0561, 0.0408, 0.6332], ["O", 0.1642, 0.3935, 0.7835], ["La", 0.9542, 0.2749, 0.9317], ["La", 0.7009, 0.5459, 0.6643], ["O", 0.3227, 0.3401, 0.6932], ["O", 0.1698, 0.4554, 0.9064], ["Sm", 0.0193, 0.8661, 0.6631], ["Sm", 0.6953, 0.1896, 0.6578], ["O", 0.683, 0.9675, 0.9061], ["O", 0.8337, 0.6653, 0.9599], ["O", 0.469, 0.0205, 0.8515], ["O", 0.3741, 0.6993, 0.6352], ["O", 0.7379, 0.072, 0.7361], ["O", 0.9698, 0.483, 0.6363], ["O", 0.512, 0.453, 0.9628], ["O", 0.2236, 0.0308, 0.6825], ["Sm", 0.0006, 0.3073, 0.8168], ["Sm", 0.2347, 0.1526, 0.72], ["O", 0.778, 0.1255, 0.9612], ["O", 0.9022, 0.9663, 0.6846], ["O", 0.7229, 0.6243, 0.9071], ["O", 0.9726, 0.4648, 0.9611], ["Sm", 0.2449, 0.4308, 0.8654], ["La", 0.2987, 0.0504, 0.9352], ["O", 0.8984, 0.4407, 0.8144], ["O", 0.346, 0.682, 0.9577], ["O", 0.3726, 0.9173, 0.7231]]}, "structure_after_r2scan": {"lattice_angstrom": [[9.567, 5.524, 0.0], [-9.567, 5.524, 0.0], [0.0, 0.0, 47.123]], "sites_fractional": [["Ga", 0.9946, 0.4954, 0.5984], ["Ga", 0.1667, 0.8269, 0.5976], ["Ga", 0.0102, 0.0035, 0.5953], ["Ga", 0.1733, 0.3426, 0.5984], ["Ga", 0.3388, 0.6727, 0.5972], ["Ga", 0.3312, 0.1647, 0.5846], ["Ga", 0.5003, 0.501, 0.5964], ["Ga", 0.6687, 0.8355, 0.589], ["Ga", 0.5057, 0.0098, 0.5951], ["Ga", 0.6708, 0.3392, 0.5961], ["Ga", 0.8384, 0.6744, 0.5957], ["Ga", 0.8401, 0.1664, 0.5948], ["N", 0.1665, 0.6615, 0.583], ["N", 0.3319, 0.9964, 0.581], ["N", 0.1696, 0.1761, 0.5805], ["N", 0.3376, 0.5052, 0.5824], ["N", 0.5044, 0.8419, 0.5814], ["N", 0.5012, 0.3344, 0.5812], ["N", 0.6661, 0.6665, 0.5816], ["N", 0.8398, 0.9986, 0.5811], ["N", 0.6753, 0.1741, 0.5817], ["N", 0.8343, 0.5055, 0.582], ["N", 0.0071, 0.8367, 0.5815], ["N", 0.0051, 0.3346, 0.5825], ["Ga", 0.1657, 0.6647, 0.5417], ["Ga", 0.3323, 0.9958, 0.5394], ["Ga", 0.1641, 0.1687, 0.5393], ["Ga", 0.3331, 0.5003, 0.5413], ["Ga", 0.4987, 0.8336, 0.5399], ["Ga", 0.5033, 0.3365, 0.5395], ["Ga", 0.6669, 0.6652, 0.5399], ["Ga", 0.8354, 0.0012, 0.5396], ["Ga", 0.6683, 0.1683, 0.5406], ["Ga", 0.8347, 0.5011, 0.541], ["Ga", 0.0014, 0.8334, 0.5407], ["Ga", 0.0016, 0.3348, 0.5413], ["N", 0.0, 0.5, 0.5267], ["N", 0.1667, 0.8333, 0.5267], ["N", 0.0, 0.0, 0.5267], ["N", 0.1667, 0.3333, 0.5267], ["N", 0.3333, 0.6667, 0.5267], ["N", 0.3333, 0.1667, 0.5267], ["N", 0.5, 0.5, 0.5267], ["N", 0.6667, 0.8333, 0.5267], ["N", 0.5, 0.0, 0.5267], ["N", 0.6667, 0.3333, 0.5267], ["N", 0.8333, 0.6667, 0.5267], ["N", 0.8333, 0.1667, 0.5267], ["Ga", 0.0, 0.5, 0.4852], ["Ga", 0.1667, 0.8333, 0.4852], ["Ga", 0.0, 0.0, 0.4852], ["Ga", 0.1667, 0.3333, 0.4852], ["Ga", 0.3333, 0.6667, 0.4852], ["Ga", 0.3333, 0.1667, 0.4852], ["Ga", 0.5, 0.5, 0.4852], ["Ga", 0.6667, 0.8333, 0.4852], ["Ga", 0.5, 0.0, 0.4852], ["Ga", 0.6667, 0.3333, 0.4852], ["Ga", 0.8333, 0.6667, 0.4852], ["Ga", 0.8333, 0.1667, 0.4852], ["N", 0.1667, 0.6667, 0.4716], ["N", 0.3333, 1.0, 0.4716], ["N", 0.1667, 0.1667, 0.4716], ["N", 0.3333, 0.5, 0.4716], ["N", 0.5, 0.8333, 0.4716], ["N", 0.5, 0.3333, 0.4716], ["N", 0.6667, 0.6667, 0.4716], ["N", 0.8333, 1.0, 0.4716], ["N", 0.6667, 0.1667, 0.4716], ["N", 0.8333, 0.5, 0.4716], ["N", 0.0, 0.8333, 0.4716], ["N", 1.0, 0.3333, 0.4716], ["Ga", 0.1667, 0.6667, 0.4301], ["Ga", 0.3333, 1.0, 0.4301], ["Ga", 0.1667, 0.1667, 0.4301], ["Ga", 0.3333, 0.5, 0.4301], ["Ga", 0.5, 0.8333, 0.4301], ["Ga", 0.5, 0.3333, 0.4301], ["Ga", 0.6667, 0.6667, 0.4301], ["Ga", 0.8333, 1.0, 0.4301], ["Ga", 0.6667, 0.1667, 0.4301], ["Ga", 0.8333, 0.5, 0.4301], ["Ga", 0.0, 0.8333, 0.4301], ["Ga", 1.0, 0.3333, 0.4301], ["N", 0.0, 0.5, 0.4165], ["N", 0.1667, 0.8333, 0.4165], ["N", 0.0, 0.0, 0.4165], ["N", 0.1667, 0.3333, 0.4165], ["N", 0.3333, 0.6667, 0.4165], ["N", 0.3333, 0.1667, 0.4165], ["N", 0.5, 0.5, 0.4165], ["N", 0.6667, 0.8333, 0.4165], ["N", 0.5, 0.0, 0.4165], ["N", 0.6667, 0.3333, 0.4165], ["N", 0.8333, 0.6667, 0.4165], ["N", 0.8333, 0.1667, 0.4165], ["Ga", 0.0, 0.5, 0.375], ["Ga", 0.1667, 0.8333, 0.375], ["Ga", 0.0, 0.0, 0.375], ["Ga", 0.1667, 0.3333, 0.375], ["Ga", 0.3333, 0.6667, 0.375], ["Ga", 0.3333, 0.1667, 0.375], ["Ga", 0.5, 0.5, 0.375], ["Ga", 0.6667, 0.8333, 0.375], ["Ga", 0.5, 0.0, 0.375], ["Ga", 0.6667, 0.3333, 0.375], ["Ga", 0.8333, 0.6667, 0.375], ["Ga", 0.8333, 0.1667, 0.375], ["N", 0.1667, 0.6667, 0.3614], ["N", 0.3333, 1.0, 0.3614], ["N", 0.1667, 0.1667, 0.3614], ["N", 0.3333, 0.5, 0.3614], ["N", 0.5, 0.8333, 0.3614], ["N", 0.5, 0.3333, 0.3614], ["N", 0.6667, 0.6667, 0.3614], ["N", 0.8333, 1.0, 0.3614], ["N", 0.6667, 0.1667, 0.3614], ["N", 0.8333, 0.5, 0.3614], ["N", 0.0, 0.8333, 0.3614], ["N", 1.0, 0.3333, 0.3614], ["H", 0.3333, 1.0, 0.3397], ["H", 0.1667, 0.1667, 0.3397], ["H", 0.3333, 0.5, 0.3397], ["H", 0.5, 0.8333, 0.3397], ["H", 0.6667, 0.6667, 0.3397], ["H", 0.6667, 0.1667, 0.3397], ["H", 0.8333, 0.5, 0.3397], ["H", 0.0, 0.8333, 0.3397], ["H", 1.0, 0.3333, 0.3397], ["Ga", 0.9911, 0.4875, 0.9982], ["Ga", 0.1586, 0.8276, 0.9994], ["Ga", 0.9991, 0.9965, 0.9956], ["Ga", 0.1636, 0.3309, 0.9977], ["Ga", 0.3329, 0.6666, 0.9976], ["Ga", 0.3299, 0.1629, 0.0081], ["Ga", 0.5018, 0.4975, 0.0005], ["Ga", 0.6647, 0.8285, 0.9985], ["Ga", 0.4931, 0.0077, 0.0005], ["Ga", 0.6656, 0.3294, 0.0097], ["Ga", 0.8323, 0.6673, 0.9983], ["Ga", 0.824, 0.1562, 0.9999], ["N", 0.1612, 0.6589, 0.0121], ["N", 0.3239, 0.9937, 0.0155], ["N", 0.1631, 0.1645, 0.013], ["N", 0.3329, 0.4989, 0.0126], ["N", 0.4984, 0.8377, 0.0119], ["N", 0.4976, 0.3289, 0.0161], ["N", 0.6652, 0.664, 0.0138], ["N", 0.8329, 0.9939, 0.0128], ["N", 0.663, 0.1628, 0.016], ["N", 0.8315, 0.4992, 0.0139], ["N", 0.9963, 0.8322, 0.0133], ["N", 0.9944, 0.3245, 0.0131], ["Ga", 0.1664, 0.6654, 0.0538], ["Ga", 0.3319, 0.997, 0.0564], ["Ga", 0.1626, 0.166, 0.055], ["Ga", 0.3326, 0.5002, 0.054], ["Ga", 0.5, 0.8332, 0.0539], ["Ga", 0.4993, 0.3345, 0.0575], ["Ga", 0.6674, 0.6674, 0.0546], ["Ga", 0.8336, 0.9983, 0.054], ["Ga", 0.6669, 0.1639, 0.0567], ["Ga", 0.8366, 0.5036, 0.0556], ["Ga", 0.9995, 0.8341, 0.0541], ["Ga", 0.9993, 0.3323, 0.0542], ["N", 0.0, 0.5, 0.0687], ["N", 0.1667, 0.8333, 0.0687], ["N", 0.0, 0.0, 0.0687], ["N", 0.1667, 0.3333, 0.0687], ["N", 0.3333, 0.6667, 0.0687], ["N", 0.3333, 0.1667, 0.0687], ["N", 0.5, 0.5, 0.0687], ["N", 0.6667, 0.8333, 0.0687], ["N", 0.5, 0.0, 0.0687], ["N", 0.6667, 0.3333, 0.0687], ["N", 0.8333, 0.6667, 0.0687], ["N", 0.8333, 0.1667, 0.0687], ["Ga", 0.0, 0.5, 0.1102], ["Ga", 0.1667, 0.8333, 0.1102], ["Ga", 0.0, 0.0, 0.1102], ["Ga", 0.1667, 0.3333, 0.1102], ["Ga", 0.3333, 0.6667, 0.1102], ["Ga", 0.3333, 0.1667, 0.1102], ["Ga", 0.5, 0.5, 0.1102], ["Ga", 0.6667, 0.8333, 0.1102], ["Ga", 0.5, 0.0, 0.1102], ["Ga", 0.6667, 0.3333, 0.1102], ["Ga", 0.8333, 0.6667, 0.1102], ["Ga", 0.8333, 0.1667, 0.1102], ["N", 0.1667, 0.6667, 0.1238], ["N", 0.3333, 1.0, 0.1238], ["N", 0.1667, 0.1667, 0.1238], ["N", 0.3333, 0.5, 0.1238], ["N", 0.5, 0.8333, 0.1238], ["N", 0.5, 0.3333, 0.1238], ["N", 0.6667, 0.6667, 0.1238], ["N", 0.8333, 1.0, 0.1238], ["N", 0.6667, 0.1667, 0.1238], ["N", 0.8333, 0.5, 0.1238], ["N", 0.0, 0.8333, 0.1238], ["N", 1.0, 0.3333, 0.1238], ["Ga", 0.1667, 0.6667, 0.1653], ["Ga", 0.3333, 1.0, 0.1653], ["Ga", 0.1667, 0.1667, 0.1653], ["Ga", 0.3333, 0.5, 0.1653], ["Ga", 0.5, 0.8333, 0.1653], ["Ga", 0.5, 0.3333, 0.1653], ["Ga", 0.6667, 0.6667, 0.1653], ["Ga", 0.8333, 1.0, 0.1653], ["Ga", 0.6667, 0.1667, 0.1653], ["Ga", 0.8333, 0.5, 0.1653], ["Ga", 0.0, 0.8333, 0.1653], ["Ga", 1.0, 0.3333, 0.1653], ["N", 0.0, 0.5, 0.1789], ["N", 0.1667, 0.8333, 0.1789], ["N", 0.0, 0.0, 0.1789], ["N", 0.1667, 0.3333, 0.1789], ["N", 0.3333, 0.6667, 0.1789], ["N", 0.3333, 0.1667, 0.1789], ["N", 0.5, 0.5, 0.1789], ["N", 0.6667, 0.8333, 0.1789], ["N", 0.5, 0.0, 0.1789], ["N", 0.6667, 0.3333, 0.1789], ["N", 0.8333, 0.6667, 0.1789], ["N", 0.8333, 0.1667, 0.1789], ["Ga", 0.0, 0.5, 0.2205], ["Ga", 0.1667, 0.8333, 0.2205], ["Ga", 0.0, 0.0, 0.2205], ["Ga", 0.1667, 0.3333, 0.2205], ["Ga", 0.3333, 0.6667, 0.2205], ["Ga", 0.3333, 0.1667, 0.2205], ["Ga", 0.5, 0.5, 0.2205], ["Ga", 0.6667, 0.8333, 0.2205], ["Ga", 0.5, 0.0, 0.2205], ["Ga", 0.6667, 0.3333, 0.2205], ["Ga", 0.8333, 0.6667, 0.2205], ["Ga", 0.8333, 0.1667, 0.2205], ["N", 0.1667, 0.6667, 0.234], ["N", 0.3333, 1.0, 0.234], ["N", 0.1667, 0.1667, 0.234], ["N", 0.3333, 0.5, 0.234], ["N", 0.5, 0.8333, 0.234], ["N", 0.5, 0.3333, 0.234], ["N", 0.6667, 0.6667, 0.234], ["N", 0.8333, 1.0, 0.234], ["N", 0.6667, 0.1667, 0.234], ["N", 0.8333, 0.5, 0.234], ["N", 0.0, 0.8333, 0.234], ["N", 1.0, 0.3333, 0.234], ["H", 0.3333, 1.0, 0.2557], ["H", 0.1667, 0.1667, 0.2557], ["H", 0.3333, 0.5, 0.2557], ["H", 0.5, 0.8333, 0.2557], ["H", 0.6667, 0.6667, 0.2557], ["H", 0.6667, 0.1667, 0.2557], ["H", 0.8333, 0.5, 0.2557], ["H", 0.0, 0.8333, 0.2557], ["H", 1.0, 0.3333, 0.2557], ["O", 0.2903, 0.6699, 0.6898], ["O", 0.9285, 0.2549, 0.8613], ["O", 0.0727, 0.5332, 0.7277], ["Sm", 0.3104, 0.2922, 0.798], ["O", 0.4293, 0.5246, 0.8846], ["O", 0.4433, 0.2086, 0.82], ["O", 0.645, 0.3404, 0.6344], ["O", 0.0103, 0.9993, 0.9569], ["O", 0.8392, 0.7121, 0.633], ["O", 0.2227, 0.5975, 0.8421], ["Sm", 0.899, 0.4513, 0.8684], ["La", 0.343, 0.998, 0.7921], ["O", 0.0916, 0.1388, 0.7358], ["O", 0.0298, 0.7767, 0.7586], ["Sm", 0.6616, 0.9552, 0.7778], ["O", 0.2619, 0.7524, 0.7853], ["La", 0.6076, 0.1662, 0.729], ["La", 0.393, 0.2239, 0.6526], ["O", 0.1727, 0.8119, 0.6358], ["O", 0.944, 0.6472, 0.6875], ["O", 0.5044, 0.0504, 0.6322], ["O", 0.5838, 0.647, 0.6914], ["La", 0.6734, 0.3423, 0.7983], ["O", 0.1631, 0.3274, 0.9594], ["Sm", 0.7084, 0.8832, 0.707], ["Sm", 0.0573, 0.535, 0.6763], ["O", 0.465, 0.7133, 0.7567], ["O", 0.2413, 0.0172, 0.8816], ["O", 0.6918, 0.4319, 0.852], ["Sm", 0.5551, 0.9299, 0.9402], ["O", 0.6506, 0.8065, 0.9598], ["O", 0.1651, 0.8377, 0.9613], ["La", 0.3786, 0.894, 0.6677], ["O", 0.4879, 0.5129, 0.8105], ["O", 0.8822, 0.0707, 0.7956], ["Sm", 0.3644, 0.6335, 0.803], ["O", 0.0616, 0.6615, 0.887], ["O", 0.8144, 0.3466, 0.7542], ["La", 0.9835, 0.2905, 0.7386], ["O", 0.6793, 0.4584, 0.712], ["La", 0.8294, 0.83, 0.929], ["O", 0.716, 0.5331, 0.7705], ["Sm", 0.8849, 0.5675, 0.7357], ["O", 0.1839, 0.8634, 0.8307], ["Sm", 0.6968, 0.6942, 0.7948], ["Sm", 0.2838, 0.7322, 0.7379], ["La", 0.489, 0.2022, 0.8692], ["O", 0.167, 0.0554, 0.7948], ["O", 0.8358, 0.1277, 0.6326], ["Sm", 0.3793, 0.5453, 0.6652], ["O", 0.4773, 0.0587, 0.9641], ["O", 0.6106, 0.9977, 0.6857], ["La", 0.065, 0.9791, 0.8454], ["O", 0.4654, 0.2552, 0.9158], ["O", 0.5827, 0.1059, 0.7812], ["Sm", 0.9852, 0.9576, 0.7655], ["O", 0.5008, 0.4842, 0.6349], ["O", 0.3491, 0.8666, 0.9149], ["O", 0.5241, 0.1974, 0.6846], ["O", 0.7527, 0.8186, 0.7538], ["La", 0.3652, 0.4897, 0.935], ["La", 0.6487, 0.6149, 0.8639], ["La", 0.1302, 0.6481, 0.9335], ["O", 0.8368, 0.8693, 0.8712], ["Sm", 0.2803, 0.8215, 0.8686], ["O", 0.794, 0.3368, 0.9075], ["O", 0.4297, 0.2736, 0.7555], ["O", 0.1651, 0.2428, 0.8377], ["La", 0.5265, 0.5007, 0.7339], ["O", 0.9001, 0.7784, 0.8156], ["La", 0.6886, 0.4296, 0.9371], ["La", 0.0362, 0.6745, 0.8036], ["O", 0.5937, 0.8116, 0.8179], ["O", 0.9295, 0.2964, 0.688], ["La", 0.7283, 0.0066, 0.8619], ["O", 0.1911, 0.353, 0.6377], ["Sm", 0.0078, 0.1657, 0.6618], ["O", 0.0672, 0.0395, 0.6319], ["O", 0.1861, 0.4068, 0.7852], ["La", 0.9325, 0.2531, 0.9302], ["La", 0.7061, 0.5399, 0.6656], ["O", 0.3526, 0.3387, 0.6925], ["O", 0.1445, 0.4504, 0.9096], ["Sm", 0.0228, 0.8582, 0.6624], ["Sm", 0.7128, 0.201, 0.6581], ["O", 0.7305, 0.995, 0.9093], ["O", 0.8321, 0.6572, 0.9601], ["O", 0.5151, 0.0104, 0.8595], ["O", 0.3823, 0.7028, 0.6344], ["O", 0.7592, 0.073, 0.7366], ["O", 0.946, 0.4517, 0.6353], ["O", 0.5079, 0.4515, 0.964], ["O", 0.238, 0.022, 0.6783], ["Sm", 0.9988, 0.284, 0.8145], ["Sm", 0.2806, 0.1358, 0.7203], ["O", 0.7684, 0.1234, 0.9632], ["O", 0.9058, 0.9563, 0.6847], ["O", 0.7089, 0.6006, 0.9075], ["O", 0.9548, 0.4548, 0.9603], ["Sm", 0.2165, 0.4271, 0.8675], ["La", 0.2873, 0.0365, 0.9321], ["O", 0.9066, 0.4303, 0.8173], ["O", 0.343, 0.6711, 0.9584], ["O", 0.3644, 0.9693, 0.7332]]}, "definitions": "The barrier for holes is the channel's valence edge less the insulator's, and that for electrons is the insulator's conduction edge less the channel's. By our own rule, the glass's valence edge passes over one filled level for every 20 anions, which in oxides usually puts it 0.2 to 0.7 eV under the highest, and with nitrogen can put it further. Its conduction edge passes over up to as many empty levels that are spread over fewer than ten atoms.", "run_times": ["r²SCAN and HSE06 on the channel's crystal in our DFT code (4 atoms): 11 s on 16 vCPUs (Intel Xeon).", "melt, quench and vibrations of the glass with PET-MAD, 6 runs (95 atoms): 1,414 to 2,015 s each on 4 vCPUs (AMD EPYC).", "r²SCAN relaxation of the glass in our DFT code, 6 runs (95 atoms): 332 to 1,106 s each on 16 vCPUs (Intel Xeon).", "levels of the glass in our DFT code, once with HSE06 and twice with dielectric-dependent PBE0, 6 runs (95 atoms): 405 to 576 s each on 16 vCPUs (Intel Xeon).", "melt and quench of the insulator on the channel with PET-MAD, 10 runs (272 atoms): 841 to 1,545 s each on 16 vCPUs (AMD EPYC, Intel Xeon).", "r²SCAN relaxation of the stack in our DFT code, 10 runs (362 atoms): 567 to 1,617 s each on 16 vCPUs (Intel Xeon)."]}